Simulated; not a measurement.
{"formula": "Sr2NiTeO6", "space_group": "P2_1/c", "property": "Bader charges", "method": {"name": "r²SCAN+U (U = 2.4 eV on Ni), with Bader's analysis of the density", "program": "our DFT code", "known_error": "In our tests on over 100 crystals, our DFT code's and VASP's mean charges of an element differed by 0.01 e in the median, and by about 0.3 e at most, in perchlorates, where our DFT code's match a calculation with all the electrons."}, "notes": ["A Bader charge is not an oxidation state: in a salt it's usually smaller, and in an alloy it also counts how the atoms share the space.", "Our own script averages the atoms' charges, and gives any maximum of the density on a bond between two like atoms of a non-metal or metalloid to those atoms.", "The values leave out spin–orbit coupling.", "The remaining notes are on the crystal's structure and ground state.", "In our tests on oxides of divalent Mn or Ni, the gap in r²SCAN with a U was mostly too narrow, by up to 1.8 eV.", "r²SCAN+U can choose the wrong magnetic order, or give one to a crystal that really has none."], "values": {"mean_charges_e": {"Sr": 1.64, "Ni": 1.4, "Te": 3.42, "O": -1.35}, "mean_basin_volumes_Å3": {"Sr": 15.6, "Ni": 8.7, "Te": 8.2, "O": 12.7}}, "structure": {"cell": {"a": 5.629, "b": 5.588, "c": 9.7, "beta": 125.41}, "sites": [["Sr", "4e", 0.2523, 0.0148, 0.7496], ["Ni", "2a", 0, 0, 0], ["Te", "2d", 0.5, 0, 0.5], ["O", "4e", 0.2061, 0.0045, 0.2597], ["O", "4e", 0.2688, 0.721, 0.0281], ["O", "4e", 0.3092, 0.2381, 0.0279]], "relaxed_in": "r²SCAN+U (U = 2.4 eV on Ni)", "starting_structure": "a calculated one from the Alexandria database"}, "ground_state": {"method": "r²SCAN+U", "program": "our DFT code", "energy_above_hull_meV_per_atom": 0, "magnetic_order": "antiferromagnetic"}, "run_times": {"this_property": ["Our DFT code, r²SCAN+U single point with Bader charges (40 atoms, 96 k-points, spin-polarised): 1.9 min on 16 vCPUs (AMD EPYC)."]}}